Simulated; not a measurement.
{"formula": "La3SnSb2", "space_group": "Immm", "property": "optical response and colour of a metal", "method": {"name": "r²SCAN+rVV10", "program": "dft", "known_error": "In our tests on 21 metals, its reflectance near 633 nm missed the measured one by 4 percentage points in the median, but by 19 to 28 in copper, TiN and AuAl₂, and in an earlier test by 38 in VN."}, "notes": ["The spectrum is that of independent particles, without local fields or spin–orbit coupling. The free electrons' damping isn't calculated, but taken as 0.1 eV. The transitions between bands are smeared by 0.1 eV, and their lifetimes, which would smooth peaks and dips, are left out.", "A reflectance is a flat surface's at normal incidence, and the colour is that of its mirror reflection in daylight. They and ε are means over polarisations. The film is free-standing and has that mean ε, and the sunlight is AM1.5G. The sphere is far smaller than the wavelength, and a value for a range is a mean over photon energy. The dip is the lowest clear local minimum from 390 to 750 nm, and its place is only rough.", "r²SCAN+rVV10 misplaces the f levels of La, so the transitions from or to them are unreliable.", "The lowest plasmon is taken as the first energy at which ε₁ rises through zero with an ε₂ under 2, or under 5 if that zero is sharp. The strongest peak of energy loss can lie far higher. Over 8 eV ε₁ often grazes zero, so the plasmon can be many eV wide, and another zero could have counted. Its energy hasn't been tested against measurement."], "values": {"unscreened_plasma_energy_of_free_electrons_eV": 3.06, "least_unscreened_plasma_energy_over_polarisations_eV": 2.47, "polarisation_of_plasmon_and_onset": "along b", "lowest_plasmon_eV": 13.47, "interband_onset_eV": null, "reflectance_percent": {"450 nm": 35, "550 nm": 32, "633 nm": 34, "650 nm": 35}, "permittivity_at_633_nm": {"ε1": 4.4, "ε2": 8.9}, "dip_in_reflectance": {"wavelength_nm": 540, "reflectance_percent": 32}, "interband_ε2": {"0.5 eV": 15, "0.75 eV": 15, "1 eV": 14, "1.25 eV": 10, "1.5 eV": 9.6, "2 eV": 8.7, "3 eV": 9.4, "5 eV": 9.1}, "colour_CIELAB": {"L*": 64, "a*": 2, "b*": -2, "C*": 3}, "sunlight_absorbed_by_an_opaque_piece_percent": 60, "daylight_through_a_10_nm_film_percent": 45, "width_of_hyperbolic_range_eV": 0.0, "absorption_of_a_small_sphere_in_water_um2_per_um3": {"400 to 700 nm": 15, "700 to 1350 nm": 10}, "mean_interband_ε2_from_800_to_2500_nm": 13}, "structure": {"cell": {"a": 4.547, "b": 6.526, "c": 14.104}, "sites": [["La", "2a", 0, 0, 0], ["La", "4i", 0, 0, 0.3292], ["Sn", "2d", 0.5, 0, 0.5], ["Sb", "4j", 0.5, 0, 0.166]], "relaxed_in": "r²SCAN+rVV10", "starting_structure": "a calculated one from the Alexandria database"}, "ground_state": {"method": "r²SCAN+rVV10", "program": "dft", "energy_above_hull_meV_per_atom": 95, "magnetic_order": "none"}, "notes_on_the_results": {"notes": ["The free electrons' plasma energy is 3.06 eV (3.2 along a, 3.4 along b and 2.5 along c). The plasmon is given for light polarised along b, where the crystal conducts best. That polarisation's ε₁ first rises through zero at 1.05 eV, but with an ε₂ of 11 that is too damped to count as a plasmon. The lowest zero that is sharp, or has little loss, is the plasmon at 13.47 eV.", "Up to 8 eV, the mean ε₂ of the transitions between bands has local peaks of 9.8 at 3.8 eV and 6.4 at 6.6 eV. For light polarised along b, the ε₂ of the transitions between bands is already over 1 at 0.3 eV, the lowest energy that is looked at, so no onset is given. A clear window, in which it stays under 1 just above the plasmon, is looked for only where the plasmon lies under 5 eV.", "The absorption of a small sphere of it in water has no strong, clear peak between 0.5 and 5 eV, but rises to 51 μm² per μm³ by 5 eV. The sphere's plasmon needs ε₁ near −3.5 and a small ε₂.", "From 0.56 eV to 0.97 eV, ε₁ is negative for one polarisation and positive for another, and that is the widest of several such stretches. But to count as hyperbolic it has to be larger in size than ε₂ in both, and no such range is 0.05 eV wide. Within that stretch it comes nearest at 0.72 eV, where ε is −9.1 + 22i along a, −13 + 13i along b and 10 + 18i along c."]}, "run_times": {"this_property": ["r²SCAN+rVV10 single point with independent-particle optics (6 atoms, 320 k-points, 160-point k-mesh for the optics, 131 bands, k·p interpolation between the k-points): 94 s on 4 vCPUs (Intel Xeon)."]}}